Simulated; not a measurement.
{"formula": "Sr2O(SO4)", "space_group": "C2/m", "property": "refractive index and optical absorption", "method": {"name": "r²SCAN by independent particles, moved to HSE06's gap, without excitons, local fields, phonons or spin–orbit coupling", "program": "dft", "known_error": "In our tests on 54 crystals with direct gaps over 1.2 eV, it missed the refractive index measured below the gap by 3% on average, while Abbe numbers were about a quarter too high, and absorption near the edge was often only half the measured."}, "notes": ["The remaining notes are on the crystal's structure and ground state.", "The gap in r²SCAN is typically 20 to 30% too narrow, by our tests."], "values": {"refractive_index_at_long_wavelengths": 1.67, "electronic_permittivity": 2.79, "refractive_index_at_589_nm": 1.69, "refractive_index_at_589_nm_by_polarisation": {"nearly perpendicular to the bc plane": 1.67, "along b": 1.69, "at 5° from c": 1.71}, "birefringence_at_long_wavelengths": 0.032, "birefringence_at_589_nm": 0.035, "abbe_number": 54, "onset_of_direct_absorption_at_1_per_μm_eV": 4.91, "onset_above_band_gap_eV": 0.37, "onset_of_direct_absorption_at_10_per_μm_eV": 6.68, "direct_absorption_at_589_nm_per_μm": 0, "efficiency_of_an_ideal_solar_cell_0.5_μm_thick_by_direct_absorption_percent": 0.0}, "structure": {"cell": {"a": 13.262, "b": 5.665, "c": 7.158, "beta": 113.62}, "sites": [["Sr", "4i", 0.0098, 0, 0.2553], ["Sr", "4i", 0.3497, 0, 0.8869], ["S", "4i", 0.3257, 0, 0.3553], ["O", "4g", 0, 0.2486, 0], ["O", "4i", 0.2126, 0, 0.3468], ["O", "4i", 0.4055, 0, 0.5693], ["O", "8j", 0.1593, 0.2858, 0.7534]], "relaxed_in": "r²SCAN", "starting_structure": "a calculated one from the Open Quantum Materials Database"}, "ground_state": {"method": "r²SCAN", "program": "dft", "energy_above_hull_meV_per_atom": 78, "magnetic_order": "none"}, "notes_on_the_results": {"notes": ["Every transition is moved up by 0.97 eV, which makes the least direct gap 4.58 eV, as in HSE06. The band gap in HSE06 is 4.54 eV, and without phonons nothing is absorbed between the two.", "The transition across r²SCAN's least direct gap, at Γ, is weak: its Kane energy 2|p|²/m is 0.46 eV, as a mean over polarisations. No transition at that point up to 3.0 eV higher has a mean Kane energy of 1 eV.", "Direct absorption that is under 1 per μm, but can still matter in a thick piece, begins at the least direct gap of 4.58 eV.", "Some polarisation reaches 1 per μm at 4.61 eV, and at 5.75 eV all of them do, a spread of 1.14 eV. The first polarisation lies along b and the last nearly perpendicular to the bc plane, 90° apart.", "Up to 12 eV, the mean ε₂, smoothed by 0.1 eV, has peaks of 1.1 at 7.0 eV, 2.7 at 9.2 eV and 3.6 at 10.9 eV.", "The onsets share the error of HSE06's gap. In our tests on crystals other than halides to which it gave 4 to 6 eV, HSE06 missed 14 measured band gaps by 0.4 eV on average, nearly always too narrow, and 28 edges of absorption by as much, either way."]}, "run_times": {"this_property": ["HSE06 single point with band energies (16 atoms, 30 k-points, bands at 4 k-points): 13 s on 16 vCPUs (AMD EPYC).", "r²SCAN single point with independent-particle optics (16 atoms, 72 k-points, 36-point k-mesh for the optics, 128 bands, k·p interpolation between the k-points): 59 s on 4 vCPUs (AMD EPYC).", "r²SCAN single point with independent-particle optics (16 atoms, 72 k-points, 1 k-point for the optics, 50 empty bands): 20 s on 4 vCPUs (AMD EPYC).", "Together these used 8.7 vCPU-minutes."]}}